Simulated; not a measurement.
{"material": "Er₃Si₅ on InGaP₂(001)", "family": "semiconductors under one contact", "design": {"semiconductor": "InGaP2", "face": "(001)", "contact": "Er3Si5"}, "name": "Er₃Si₅ on InGaP₂(001)", "semiconductor": "InGaP2", "semiconductor_face": "(001)", "contact": "Er3Si5", "contact_structure": "AlB₂ type with ordered vacancies", "contact_space_group": "P-62m", "spin": "none, so any magnetic order is left out", "terminating_element": null, "segregated_element": null, "method": "Periodic cells of alternating semiconductor and contact, each with two interfaces and its own orientation of the contact, which takes the strain. The learned potential PET-MAD chose each cell's endings and arrangement. Our DFT code then relaxed all but the semiconductor's middle in r²SCAN (PAW, 480 eV). A barrier joins r²SCAN's Fermi level to the bulk's HSE06 band edges through the electrostatic potential in that middle, with spin–orbit coupling in the valence edge. It and the interface energy are means of the cell's two interfaces. The interface energy is against the bulk semiconductor and the strained contact, whose strain energy is the learned potential's, at the chemical potentials given, which are in the middle of any range that is left free, and against the pure element for any added atoms. That with no reservoir has each cell at the potentials that favour it least, of those that the two crystals allow with the difference between the two mixed elements held as given. A relaxation has settled once its forces are under 0.12 eV/Å and the next step promises under 0.03 eV, or once they are under 0.35 eV/Å and two steps have gained under 0.03 eV.", "check_against_measurements": {"summary": "The calculated electron barriers were compared with 84 published values, for cleanly laid metals and a few silicides on 16 semiconductors, and their difference between two semiconductors under one contact was 0.42 eV off (root mean square), or 0.38 eV without two partly finished cases. Diamond, SiC, GaN and ZnO were then set aside, as their barriers had been 0.6 to 1.2 eV off in separate checks of changing the contact, and on the other eleven it was 0.30 eV off, against 0.58 eV for predicting none, with barriers that were 0.16 eV too low on average, and nearly 0.4 eV on ZnS, ZnTe and CdTe. The difference between two contacts on one III–V crystal was worse than predicting none, and so was that between two nitrides or other such compounds on Si or Ge. On Ge, counting a later comparison, six of the seven contacts that were calculated under 0.35 eV measure 0.49 to 0.60. The ordered alloys, InAs, GaSb, AlSb, AlP, BP, BAs, BeTe, CdSe, the polar faces of CdS, compound contacts on any of these but Si and Ge, hole barriers, interface energies and the effect of changing the face are unchecked.", "properties": {"electron barrier": {"bar": "missed, with an error in a change of 0.42 eV, against a bar of 0.40 and 1.50 for predicting no change, once two partly finished cases are counted", "least_change_taken_as_resolved": "0.45 eV"}}, "failed": {"a barrier's change between two contacts on one III–V crystal": "an error in a change of 0.22 eV, against a bar of 0.40 and 0.17 for predicting no change", "a barrier's change between two nitrides or other such compounds on Si or Ge": "an error in a change of 0.36 eV, against a bar of 0.40 and 0.26 for predicting no change"}}, "known_limit": "Where our DFT code holds a lanthanide's 4f shell in the core, it uses pslibrary's PAW files with an added f projector. That projector was set by agreement with VASP, so a repeat in VASP isn't wholly independent.", "notes": ["the 4f electrons of Er are held in the core, as for a trivalent atom", "every interface is clean and at 0 K; the search lets the outer 3 to 4 Å of each crystal mix, which for a reactive metal can take up most or all of the contact, as that may be only 11 Å thick", "the search is short and can miss the lowest arrangement, and the barriers have no image lowering or band bending", "the k-mesh is shifted to leave out the zone's centre, so states at a band's very edge aren't sampled; a negative barrier means that the Fermi level lies in the band, and its size is rough", "VASP supplied the band edges' small steps from the k-mesh to the true extrema, and the spin–orbit shift", "the learned potential was given Y in place of Er", "the two mixed elements' chemical potentials differ as the energies of formation of InP and GaP do, or as nearly as the contact allows", "InGaP₂ is an ordered crystal, which stands for the alloy with equal parts"], "caution": "Some of these results are doubtful; see the notes after them.", "electron_barrier_eV": 0.43, "hole_barrier_eV": 1.31, "hse06_band_gap_eV": 1.73, "interface_energy_J_per_m2": -0.16, "interface_energy_with_no_reservoir_J_per_m2": 0.66, "values_are": "means over the cells", "cells_without_a_result": 0, "barrier_standard_error_eV": 0.16, "barrier_standard_error_is": "from these cells' scatter", "chemical_potentials_against_the_elements_eV": {"In": -0.35, "Ga": -0.64, "P": -0.35, "Er": -0.93, "Si": -0.56}, "cells": [{"contact_face": "(11-20)", "contact_strains_percent": [6.2, -2.8], "area_angstrom2": 96.1, "formula": "Er32Ga24In24P54Si39", "electron_barrier_eV": 0.26, "hole_barrier_eV": 1.47, "interface_energy_J_per_m2": -0.15, "rough_electron_barriers_at_the_semiconductors_upper_and_lower_faces_from_the_field_in_its_middle_eV": [0.0, 0.52], "k_mesh": [4, 2, 1], "largest_force_eV_per_angstrom": 0.07, "relaxation_settled": true, "thickest_mixed_layer_angstrom": 2.6, "contact_atoms": 71, "contact_atoms_over_3.6_angstrom_from_the_semiconductors": 47, "structure_from_the_learned_potential": {"lattice_angstrom": [[8.004, 0.0, 0.0], [0.0, 12.006, 0.0], [-3.998, 5.956, 39.793]], "species": ["Si", "Si", "Si", "Si", "Si", "Si", "Si", "Si", "Si", "Si", "Er", "Er", "Er", "Er", "Er", "Er", "P", "P", "P", "P", "P", "P", "In", "In", "In", "In", "In", "Er", "In", "P", "P", "P", "P", "P", "P", "Ga", "Ga", "Ga", "Ga", "Ga", "Ga", "P", "P", "P", "P", "P", "P", "In", "In", "In", "In", "In", "In", "P", "P", "P", "P", "P", "P", "Ga", "Ga", "Ga", "Ga", "Ga", "Ga", "P", "P", "P", "P", "P", "P", "In", "In", "In", "In", "In", "In", "P", "P", "P", "P", "P", "P", "Ga", "Ga", "Ga", "Ga", "Ga", "Ga", "P", "P", "P", "P", "P", "P", "In", "In", "In", "In", "In", "In", "P", "P", "P", "P", "P", "P", "Ga", "Er", "Ga", "Ga", "Ga", "Ga", "Ga", "P", "P", "P", "P", "P", "P", "Er", "Er", "Er", "Er", "Er", "Er", "Si", "Si", "Si", "Si", "Si", "Si", "Si", "Si", "Si", "Er", "Er", "Er", "Er", "Er", "Er", "Si", "Si", "Si", "Si", "Si", "Si", "Si", "Si", "Si", "Si", "Er", "Er", "Er", "Er", "Er", "Er", "Si", "Si", "Si", "Si", "Si", "Si", "Si", "Si", "Si", "Si", "Er", "Er", "Er", "Er", "Er", "Er"], "cartesian_positions_angstrom": [[6.007, 4.054, -17.391], [2.002, 4.039, -15.703], [6.005, 11.924, -15.504], [6.005, 8.143, -15.489], [2.004, 8.136, -15.441], [2.004, 11.945, -15.424], [6.004, 2.207, -14.756], [6.005, 5.906, -14.629], [2.003, 6.01, -14.318], [2.003, 2.067, -14.291], [7.949, 4.043, -13.361], [4.059, 4.046, -13.36], [7.934, 7.916, -13.285], [4.075, 7.919, -13.283], [4.115, 0.174, -13.263], [7.893, 0.175, -13.264], [6.005, 2.113, -12.444], [6.002, 9.886, -12.251], [6.005, 6.115, -12.15], [2.002, 11.96, -11.464], [2.003, 3.993, -11.464], [2.003, 8.059, -11.434], [2.005, 1.991, -9.955], [6.012, 11.148, -10.0], [2.006, 5.999, -9.973], [2.006, 10.02, -9.882], [6.008, 4.763, -9.894], [6.0, 7.981, -9.828], [6.004, 1.928, -9.646], [7.928, 6.057, -8.456], [4.084, 6.06, -8.456], [4.118, 9.973, -8.44], [7.897, 9.976, -8.439], [0.099, 1.999, -8.248], [3.907, 2.001, -8.246], [0.005, -0.029, -7.009], [0.008, 4.041, -7.02], [-0.012, 8.01, -7.03], [4.007, 11.977, -7.009], [4.0, 4.043, -7.018], [4.015, 8.009, -7.029], [6.008, -0.012, -5.714], [6.006, 4.015, -5.723], [6.004, 8.003, -5.713], [2.006, 11.964, -5.714], [2.004, 4.043, -5.718], [2.002, 8.006, -5.76], [6.003, 10.005, -4.164], [6.003, 2.001, -4.164], [6.003, 6.003, -4.164], [2.001, 10.005, -4.164], [2.001, 2.001, -4.164], [2.001, 6.003, -4.164], [8.004, 10.005, -2.616], [0.0, 2.001, -2.616], [0.0, 6.003, -2.616], [4.002, 10.005, -2.616], [4.002, 2.001, -2.616], [4.002, 6.003, -2.616], [0.0, 0.0, -1.308], [0.0, 4.002, -1.308], [0.0, 8.004, -1.308], [4.002, 12.006, -1.308], [4.002, 4.002, -1.308], [4.002, 8.004, -1.308], [6.003, 0.0, 0.0], [6.003, 4.002, 0.0], [6.003, 8.004, 0.0], [2.001, 12.006, 0.0], [2.001, 4.002, 0.0], [2.001, 8.004, 0.0], [6.003, 10.005, 1.549], [6.003, 2.001, 1.549], [6.003, 6.003, 1.549], [2.001, 10.005, 1.549], [2.001, 2.001, 1.549], [2.001, 6.003, 1.549], [8.004, 10.005, 3.098], [0.0, 2.001, 3.098], [0.0, 6.003, 3.098], [4.002, 10.005, 3.098], [4.002, 2.001, 3.098], [4.002, 6.003, 3.098], [0.0, 0.0, 4.406], [0.0, 4.002, 4.406], [0.0, 8.004, 4.406], [4.002, 12.006, 4.406], [4.002, 4.002, 4.406], [4.002, 8.004, 4.406], [6.003, 0.093, 5.72], [6.002, 3.896, 5.716], [6.004, 8.002, 5.752], [2.002, 12.009, 5.745], [2.002, 3.981, 5.741], [2.002, 7.998, 5.745], [6.002, 5.895, 7.148], [6.004, 10.106, 7.161], [1.998, 5.984, 7.265], [1.997, 10.009, 7.274], [2.0, 1.995, 7.296], [6.0, 1.998, 7.398], [0.026, 1.993, 8.925], [3.972, 1.994, 8.93], [4.063, 5.929, 8.868], [7.94, 5.926, 8.864], [4.063, 10.046, 8.88], [7.942, 10.043, 8.88], [3.154, 7.978, 9.835], [5.994, 7.982, 9.812], [0.814, 7.976, 9.871], [0.097, 0.021, 10.255], [3.902, 0.02, 10.261], [0.111, 3.966, 10.266], [3.884, 3.967, 10.273], [6.006, -0.001, 11.673], [6.004, 4.0, 11.67], [1.998, 11.958, 11.81], [1.996, 4.029, 11.813], [2.013, 7.978, 12.054], [6.003, 7.993, 12.436], [0.028, 9.897, 12.908], [3.98, 9.9, 12.911], [3.985, 6.097, 12.98], [0.022, 6.105, 12.978], [0.052, 1.964, 12.986], [3.953, 1.962, 12.986], [6.01, 4.026, 14.018], [6.008, 11.89, 14.059], [2.006, 8.05, 14.324], [6.009, 9.605, 15.033], [2.006, 10.293, 15.07], [2.006, 1.946, 15.152], [6.006, 6.182, 15.188], [2.006, 5.905, 15.236], [6.008, 1.957, 15.212], [3.997, 3.986, 16.232], [0.015, 3.989, 16.233], [3.997, 7.943, 16.418], [0.016, 7.944, 16.417], [4.008, 0.027, 16.321], [0.003, 0.024, 16.32], [6.007, 10.031, 17.402], [2.006, 9.974, 17.424], [6.008, 2.363, 17.607], [2.006, 2.203, 17.505], [6.008, 5.705, 17.553], [2.008, 5.675, 17.619], [6.009, 12.106, 18.547], [2.008, 12.045, 18.545], [6.01, 7.928, 18.568], [2.008, 7.906, 18.575], [4.007, 10.004, 19.702], [0.006, 10.004, 19.7], [4.001, 1.958, 19.722], [0.012, 1.958, 19.721], [4.027, 6.027, 19.744], [-0.012, 6.026, 19.742], [6.009, 3.975, 20.581], [2.006, 4.001, 20.574], [6.008, 8.144, 20.918], [2.005, 8.077, 20.908], [6.012, 11.854, 20.912], [2.007, 11.926, 20.883], [6.011, 5.949, 21.974], [2.008, 5.95, 21.961], [6.01, 2.02, 21.967], [2.007, 2.039, 21.96], [4.016, 3.99, 23.061], [-0.002, 3.99, 23.063], [4.068, 7.947, 23.091], [-0.055, 7.947, 23.092], [4.049, 0.044, 23.101], [-0.033, 0.043, 23.105]]}, "structure_relaxed_in_r2scan": {"lattice_angstrom": [[8.004, 0.0, 0.0], [0.0, 12.006, 0.0], [-3.982, 5.944, 39.459]], "species": ["Si", "Si", "Si", "Si", "Si", "Si", "Si", "Si", "Si", "Si", "Er", "Er", "Er", "Er", "Er", "Er", "P", "P", "P", "P", "P", "P", "In", "In", "In", "In", "In", "Er", "In", "P", "P", "P", "P", "P", "P", "Ga", "Ga", "Ga", "Ga", "Ga", "Ga", "P", "P", "P", "P", "P", "P", "In", "In", "In", "In", "In", "In", "P", "P", "P", "P", "P", "P", "Ga", "Ga", "Ga", "Ga", "Ga", "Ga", "P", "P", "P", "P", "P", "P", "In", "In", "In", "In", "In", "In", "P", "P", "P", "P", "P", "P", "Ga", "Ga", "Ga", "Ga", "Ga", "Ga", "P", "P", "P", "P", "P", "P", "In", "In", "In", "In", "In", "In", "P", "P", "P", "P", "P", "P", "Ga", "Er", "Ga", "Ga", "Ga", "Ga", "Ga", "P", "P", "P", "P", "P", "P", "Er", "Er", "Er", "Er", "Er", "Er", "Si", "Si", "Si", "Si", "Si", "Si", "Si", "Si", "Si", "Er", "Er", "Er", "Er", "Er", "Er", "Si", "Si", "Si", "Si", "Si", "Si", "Si", "Si", "Si", "Si", "Er", "Er", "Er", "Er", "Er", "Er", "Si", "Si", "Si", "Si", "Si", "Si", "Si", "Si", "Si", "Si", "Er", "Er", "Er", "Er", "Er", "Er"], "cartesian_positions_angstrom": [[6.005, 4.045, -17.294], [2.002, 4.005, -15.644], [6.004, 11.956, -15.403], [6.005, 8.084, -15.381], [2.002, 8.151, -15.324], [2.002, 11.864, -15.277], [6.004, 2.3, -14.712], [6.004, 5.748, -14.605], [2.002, 5.977, -14.252], [2.002, 2.035, -14.204], [7.987, 4.012, -13.318], [4.021, 4.012, -13.318], [7.929, 7.883, -13.231], [4.08, 7.883, -13.231], [4.136, 0.177, -13.203], [7.873, 0.177, -13.203], [6.004, 2.112, -12.407], [6.004, 9.843, -12.256], [6.004, 6.133, -12.168], [2.002, 11.95, -11.449], [2.002, 4.014, -11.419], [2.003, 8.072, -11.434], [2.002, 1.983, -9.973], [6.003, 11.106, -10.014], [2.001, 6.035, -9.958], [2.001, 10.015, -9.868], [6.003, 4.689, -9.944], [6.003, 7.95, -9.837], [6.003, 1.862, -9.651], [7.896, 6.07, -8.462], [4.11, 6.07, -8.462], [4.121, 9.96, -8.425], [7.886, 9.96, -8.426], [0.096, 1.99, -8.251], [3.907, 1.99, -8.25], [-0.002, -0.04, -7.018], [-0.001, 4.046, -7.047], [-0.019, 8.0, -7.03], [4.004, 11.966, -7.018], [4.004, 4.046, -7.046], [4.021, 8.0, -7.03], [6.003, -0.009, -5.703], [6.003, 4.014, -5.72], [6.003, 8.003, -5.692], [2.001, 11.969, -5.708], [2.001, 4.04, -5.726], [2.001, 8.006, -5.742], [6.003, 10.005, -4.164], [6.003, 2.001, -4.164], [6.003, 6.003, -4.164], [2.001, 10.005, -4.164], [2.001, 2.001, -4.164], [2.001, 6.003, -4.164], [8.004, 10.005, -2.616], [0.0, 2.001, -2.616], [0.0, 6.003, -2.616], [4.002, 10.005, -2.616], [4.002, 2.001, -2.616], [4.002, 6.003, -2.616], [0.0, 0.0, -1.308], [0.0, 4.002, -1.308], [0.0, 8.004, -1.308], [4.002, 12.006, -1.308], [4.002, 4.002, -1.308], [4.002, 8.004, -1.308], [6.003, 0.0, 0.0], [6.003, 4.002, 0.0], [6.003, 8.004, 0.0], [2.001, 12.006, 0.0], [2.001, 4.002, 0.0], [2.001, 8.004, 0.0], [6.003, 10.005, 1.549], [6.003, 2.001, 1.549], [6.003, 6.003, 1.549], [2.001, 10.005, 1.549], [2.001, 2.001, 1.549], [2.001, 6.003, 1.549], [8.004, 10.005, 3.098], [0.0, 2.001, 3.098], [0.0, 6.003, 3.098], [4.002, 10.005, 3.098], [4.002, 2.001, 3.098], [4.002, 6.003, 3.098], [0.0, 0.0, 4.406], [0.0, 4.002, 4.406], [0.0, 8.004, 4.406], [4.002, 12.006, 4.406], [4.002, 4.002, 4.406], [4.002, 8.004, 4.406], [5.998, 0.104, 5.679], [5.999, 3.912, 5.692], [6.002, 8.001, 5.753], [2.002, 12.022, 5.732], [2.002, 3.995, 5.739], [2.001, 8.0, 5.767], [6.002, 5.886, 7.196], [5.997, 10.129, 7.164], [1.99, 5.978, 7.336], [1.99, 10.033, 7.312], [1.998, 2.002, 7.324], [6.001, 2.001, 7.391], [0.018, 1.993, 8.938], [3.979, 1.992, 8.941], [4.065, 5.914, 8.886], [7.928, 5.904, 8.874], [4.067, 10.094, 8.848], [7.92, 10.116, 8.824], [3.183, 8.018, 9.916], [6.008, 8.01, 9.881], [0.749, 8.03, 10.011], [0.1, 0.003, 10.254], [3.893, 0.002, 10.268], [0.106, 3.969, 10.264], [3.886, 3.968, 10.276], [6.006, -0.059, 11.72], [6.007, 3.965, 11.717], [1.994, 11.936, 11.774], [1.996, 3.995, 11.79], [2.055, 7.967, 12.121], [6.02, 7.936, 12.474], [0.025, 9.823, 12.942], [4.037, 9.837, 12.954], [4.003, 6.061, 12.962], [0.059, 6.072, 12.956], [0.035, 1.945, 13.0], [4.017, 1.945, 13.006], [6.027, 3.964, 14.016], [6.028, 11.954, 14.038], [2.037, 7.971, 14.325], [6.031, 9.728, 15.049], [2.025, 10.236, 15.034], [2.024, 1.942, 15.084], [6.029, 6.226, 15.031], [2.026, 5.764, 15.111], [6.028, 1.947, 15.357], [4.034, 3.948, 16.176], [0.016, 3.949, 16.176], [4.024, 7.95, 16.337], [0.028, 7.949, 16.334], [4.01, -0.01, 16.234], [0.04, -0.012, 16.236], [6.025, 10.079, 17.377], [2.025, 9.964, 17.365], [6.026, 3.613, 18.264], [2.023, 2.231, 17.419], [6.027, 5.838, 17.356], [2.026, 5.612, 17.506], [6.026, 12.29, 18.302], [2.024, 12.049, 18.409], [6.029, 7.948, 18.432], [2.024, 7.847, 18.411], [3.988, 9.979, 19.561], [0.059, 9.98, 19.56], [4.014, 1.935, 19.586], [0.033, 1.936, 19.587], [4.075, 5.972, 19.574], [-0.027, 5.972, 19.574], [6.025, 3.957, 20.621], [2.023, 3.974, 20.396], [6.025, 8.141, 20.743], [2.023, 8.03, 20.73], [6.025, 11.811, 20.672], [2.023, 11.904, 20.716], [6.024, 5.973, 21.84], [2.022, 5.912, 21.743], [6.025, 1.926, 21.798], [2.023, 2.003, 21.753], [4.002, 3.955, 22.842], [0.043, 3.954, 22.842], [4.064, 7.922, 22.862], [-0.018, 7.922, 22.862], [4.056, 0.002, 22.86], [-0.011, 0.002, 22.86]]}}, {"contact_face": "(11-20)", "contact_strains_percent": [6.2, -2.8], "area_angstrom2": 96.1, "formula": "Er32Ga24In24P52Si39", "electron_barrier_eV": 0.59, "hole_barrier_eV": 1.14, "interface_energy_J_per_m2": -0.16, "rough_electron_barriers_at_the_semiconductors_upper_and_lower_faces_from_the_field_in_its_middle_eV": [0.41, 0.77], "k_mesh": [4, 2, 1], "largest_force_eV_per_angstrom": 0.051, "relaxation_settled": true, "thickest_mixed_layer_angstrom": 3.9, "contact_atoms": 71, "contact_atoms_over_3.6_angstrom_from_the_semiconductors": 42, "structure_from_the_learned_potential": {"lattice_angstrom": [[0.0, 8.004, 0.0], [-12.006, 0.0, 0.0], [5.07, -2.525, 39.253]], "species": ["Si", "Si", "Si", "Si", "Si", "Si", "Si", "Si", "Si", "P", "Er", "Er", "Er", "Er", "Er", "Er", "P", "P", "P", "P", "P", "Er", "In", "In", "In", "In", "In", "In", "P", "P", "P", "P", "P", "P", "Ga", "Ga", "Ga", "Ga", "Ga", "Ga", "P", "P", "P", "P", "P", "P", "In", "In", "In", "In", "In", "In", "P", "P", "P", "P", "P", "P", "Ga", "Ga", "Ga", "Ga", "Ga", "Ga", "P", "P", "P", "P", "P", "P", "In", "In", "In", "In", "In", "In", "P", "P", "P", "P", "P", "P", "Ga", "Ga", "Ga", "Ga", "Ga", "Ga", "P", "P", "P", "P", "P", "P", "In", "In", "In", "In", "In", "In", "P", "P", "P", "P", "P", "P", "Ga", "Er", "Ga", "Ga", "Ga", "Ga", "Ga", "P", "P", "P", "Er", "Er", "P", "Er", "Er", "Er", "Er", "Si", "Si", "Si", "Si", "Si", "Si", "Si", "Si", "Si", "Si", "Er", "Er", "Er", "Er", "Er", "Er", "Si", "Si", "Si", "Si", "Si", "Si", "Si", "Si", "Si", "Si", "Er", "Er", "Er", "Er", "Er", "Er", "Si", "Si", "Si", "Si", "Si", "Si", "Si", "Si", "Si", "Si", "Er", "Er", "Er", "Er", "Er", "Er"], "cartesian_positions_angstrom": [[-8.967, 2.521, -17.376], [-9.026, 6.516, -15.705], [-4.844, 6.648, -15.272], [-1.172, 6.489, -15.234], [-4.819, 2.504, -15.202], [-1.159, 2.497, -15.178], [-7.055, 6.54, -14.385], [-10.952, 6.448, -14.32], [-7.012, 2.486, -14.112], [-11.048, 2.476, -14.065], [-5.075, 4.689, -13.276], [-9.088, 0.496, -13.124], [-0.978, 4.505, -13.044], [-0.997, 0.398, -13.051], [-8.978, 4.487, -12.973], [-4.997, 0.523, -12.854], [-3.028, 6.238, -12.154], [-7.162, 6.606, -12.182], [-2.696, 2.382, -12.092], [-11.032, 6.561, -12.098], [-6.564, 2.914, -11.814], [-3.975, 3.959, -10.293], [-9.853, 2.129, -10.311], [-1.971, 6.67, -9.82], [-9.978, 5.17, -9.898], [-1.91, 1.458, -9.752], [-6.06, 6.574, -9.754], [-6.098, 1.386, -9.673], [-11.84, 2.025, -8.464], [-11.966, 5.959, -8.44], [-3.979, 5.976, -8.289], [-3.986, 2.065, -8.269], [-8.088, 6.04, -8.348], [-8.113, 2.024, -8.338], [-8.108, 8.041, -7.028], [-7.993, 4.022, -7.05], [-3.996, 8.013, -6.931], [-3.982, 4.024, -6.883], [0.101, 0.014, -7.139], [-11.992, 3.972, -7.088], [-10.038, 7.999, -5.687], [-10.002, 4.007, -5.73], [-6.041, 8.005, -5.734], [-6.021, 4.005, -5.702], [-1.939, 8.004, -5.765], [-1.948, 3.997, -5.709], [-10.005, 6.003, -4.164], [-10.005, 2.001, -4.164], [-6.003, 6.003, -4.164], [-6.003, 2.001, -4.164], [-2.001, 6.003, -4.164], [-2.001, 2.001, -4.164], [-8.004, 6.003, -2.616], [-8.004, 2.001, -2.616], [-4.002, 6.003, -2.616], [-4.002, 2.001, -2.616], [0.0, 6.003, -2.616], [-12.006, 2.001, -2.616], [-8.004, 8.004, -1.308], [-8.004, 4.002, -1.308], [-4.002, 8.004, -1.308], [-4.002, 4.002, -1.308], [0.0, 0.0, -1.308], [-12.006, 4.002, -1.308], [-10.005, 8.004, 0.0], [-10.005, 4.002, 0.0], [-6.003, 8.004, 0.0], [-6.003, 4.002, 0.0], [-2.001, 8.004, 0.0], [-2.001, 4.002, 0.0], [-10.005, 6.003, 1.549], [-10.005, 2.001, 1.549], [-6.003, 6.003, 1.549], [-6.003, 2.001, 1.549], [-2.001, 6.003, 1.549], [-2.001, 2.001, 1.549], [-8.004, 6.003, 3.098], [-8.004, 2.001, 3.098], [-4.002, 6.003, 3.098], [-4.002, 2.001, 3.098], [0.0, 6.003, 3.098], [-12.006, 2.001, 3.098], [-8.004, 8.004, 4.406], [-8.004, 4.002, 4.406], [-4.002, 8.004, 4.406], [-4.002, 4.002, 4.406], [0.0, 0.0, 4.406], [-12.006, 4.002, 4.406], [-10.006, 7.985, 5.712], [-10.0, 4.005, 5.74], [-5.975, 7.979, 5.66], [-5.989, 4.012, 5.734], [-2.033, 7.996, 5.745], [-2.026, 4.007, 5.739], [-5.981, 1.92, 7.176], [-5.982, 6.077, 7.244], [-10.018, 1.977, 7.246], [-2.15, 1.998, 7.284], [-9.979, 6.013, 7.291], [-2.122, 6.006, 7.313], [-0.082, 1.985, 8.765], [-0.045, 6.013, 8.812], [-7.98, 1.939, 8.763], [-7.972, 6.026, 8.874], [-4.07, 6.074, 9.064], [-4.092, 1.916, 9.051], [-3.332, 3.99, 9.696], [-6.409, 3.942, 9.607], [-11.756, 3.982, 10.046], [-7.705, 0.021, 10.071], [-11.933, 0.015, 10.11], [-9.617, 3.734, 11.271], [-9.858, 0.312, 11.376], [-1.824, 4.006, 11.496], [-1.917, -0.0, 11.557], [-6.024, -0.007, 11.77], [-3.956, 6.114, 12.268], [-3.956, 1.884, 12.263], [-5.856, 4.021, 12.128], [-7.905, 6.004, 12.592], [-11.964, 5.992, 12.706], [-11.994, 2.011, 12.75], [-7.789, 1.994, 12.739], [-9.918, 4.006, 13.722], [-9.958, 7.977, 13.761], [-2.34, 3.992, 13.825], [-1.854, 7.982, 13.827], [-4.876, 3.988, 14.214], [-4.078, -0.002, 14.69], [-7.802, 7.979, 14.855], [-7.771, 4.019, 14.871], [-12.027, 4.008, 14.867], [-11.91, -0.003, 15.186], [-9.895, 2.037, 16.002], [-9.904, 5.96, 16.008], [-5.94, 1.987, 16.067], [-5.926, 6.006, 16.061], [-1.938, 2.019, 15.995], [-1.936, 5.972, 15.997], [-3.919, 3.994, 16.941], [-3.834, 7.996, 17.086], [-11.794, 3.994, 17.242], [-10.276, 8.005, 18.112], [-8.062, 4.002, 17.244], [-8.044, -0.009, 17.201], [-1.946, 3.997, 18.289], [-1.638, -0.002, 18.114], [-5.914, 3.997, 18.306], [-5.918, -0.005, 18.24], [-3.916, 1.968, 19.366], [-3.918, 6.021, 19.367], [0.037, 2.024, 19.445], [0.038, 5.978, 19.436], [-7.904, 1.989, 19.429], [-7.897, 6.003, 19.434], [-9.92, 4.002, 20.353], [-9.929, 8.001, 20.479], [-5.67, 3.983, 20.693], [-5.878, 7.986, 20.572], [-2.16, 4.0, 20.666], [-1.975, -0.006, 20.482], [-7.887, 3.989, 21.66], [-7.934, 0.002, 21.714], [-11.948, 4.016, 21.642], [-11.948, -0.01, 21.691], [-9.94, 2.013, 22.742], [-9.898, 5.997, 22.732], [-5.968, 1.91, 22.84], [-5.98, 6.047, 22.838], [-1.87, 1.963, 22.805], [-1.891, 6.044, 22.792]]}, "structure_relaxed_in_r2scan": {"lattice_angstrom": [[0.0, 8.004, 0.0], [-12.006, 0.0, 0.0], [5.165, -2.535, 38.943]], "species": ["Si", "Si", "Si", "Si", "Si", "Si", "Si", "Si", "Si", "P", "Er", "Er", "Er", "Er", "Er", "Er", "P", "P", "P", "P", "P", "Er", "In", "In", "In", "In", "In", "In", "P", "P", "P", "P", "P", "P", "Ga", "Ga", "Ga", "Ga", "Ga", "Ga", "P", "P", "P", "P", "P", "P", "In", "In", "In", "In", "In", "In", "P", "P", "P", "P", "P", "P", "Ga", "Ga", "Ga", "Ga", "Ga", "Ga", "P", "P", "P", "P", "P", "P", "In", "In", "In", "In", "In", "In", "P", "P", "P", "P", "P", "P", "Ga", "Ga", "Ga", "Ga", "Ga", "Ga", "P", "P", "P", "P", "P", "P", "In", "In", "In", "In", "In", "In", "P", "P", "P", "P", "P", "P", "Ga", "Er", "Ga", "Ga", "Ga", "Ga", "Ga", "P", "P", "P", "Er", "Er", "P", "Er", "Er", "Er", "Er", "Si", "Si", "Si", "Si", "Si", "Si", "Si", "Si", "Si", "Si", "Er", "Er", "Er", "Er", "Er", "Er", "Si", "Si", "Si", "Si", "Si", "Si", "Si", "Si", "Si", "Si", "Er", "Er", "Er", "Er", "Er", "Er", "Si", "Si", "Si", "Si", "Si", "Si", "Si", "Si", "Si", "Si", "Er", "Er", "Er", "Er", "Er", "Er"], "cartesian_positions_angstrom": [[-9.086, 2.533, -17.242], [-9.122, 6.544, -15.532], [-4.808, 6.573, -15.019], [-1.339, 6.508, -15.126], [-4.96, 2.535, -15.083], [-1.276, 2.503, -15.089], [-7.087, 6.544, -14.288], [-11.12, 6.524, -14.272], [-7.263, 2.496, -14.325], [-11.169, 2.539, -14.058], [-5.385, 4.591, -12.949], [-9.195, 0.535, -13.048], [-1.085, 4.555, -13.027], [-1.168, 0.378, -12.985], [-9.131, 4.633, -13.08], [-5.233, 0.522, -12.839], [-3.142, 6.286, -12.191], [-7.308, 6.677, -12.098], [-2.799, 2.443, -12.06], [-11.208, 6.571, -12.056], [-7.252, 2.628, -12.102], [-3.544, 4.144, -10.109], [-9.926, 1.938, -10.261], [-1.928, 6.772, -9.892], [-10.03, 5.057, -9.913], [-1.91, 1.506, -9.754], [-6.162, 5.55, -9.93], [-6.024, 1.208, -9.88], [-11.857, 2.047, -8.399], [-11.978, 5.958, -8.433], [-4.0, 6.112, -8.295], [-4.012, 2.122, -8.303], [-8.1, 5.981, -8.377], [-8.01, 1.975, -8.412], [-8.039, 8.022, -7.081], [-7.983, 3.968, -7.075], [-3.996, 8.087, -6.936], [-3.963, 4.099, -6.913], [0.09, 0.011, -7.113], [-12.013, 3.999, -7.051], [-9.991, 7.995, -5.71], [-9.994, 4.0, -5.729], [-6.034, 8.011, -5.719], [-6.004, 4.011, -5.71], [-1.94, 8.014, -5.742], [-1.96, 4.009, -5.68], [-10.005, 6.003, -4.164], [-10.005, 2.001, -4.164], [-6.003, 6.003, -4.164], [-6.003, 2.001, -4.164], [-2.001, 6.003, -4.164], [-2.001, 2.001, -4.164], [-8.004, 6.003, -2.616], [-8.004, 2.001, -2.616], [-4.002, 6.003, -2.616], [-4.002, 2.001, -2.616], [0.0, 6.003, -2.616], [-12.006, 2.001, -2.616], [-8.004, 8.004, -1.308], [-8.004, 4.002, -1.308], [-4.002, 8.004, -1.308], [-4.002, 4.002, -1.308], [0.0, 0.0, -1.308], [-12.006, 4.002, -1.308], [-10.005, 8.004, 0.0], [-10.005, 4.002, 0.0], [-6.003, 8.004, 0.0], [-6.003, 4.002, 0.0], [-2.001, 8.004, 0.0], [-2.001, 4.002, 0.0], [-10.005, 6.003, 1.549], [-10.005, 2.001, 1.549], [-6.003, 6.003, 1.549], [-6.003, 2.001, 1.549], [-2.001, 6.003, 1.549], [-2.001, 2.001, 1.549], [-8.004, 6.003, 3.098], [-8.004, 2.001, 3.098], [-4.002, 6.003, 3.098], [-4.002, 2.001, 3.098], [0.0, 6.003, 3.098], [-12.006, 2.001, 3.098], [-8.004, 8.004, 4.406], [-8.004, 4.002, 4.406], [-4.002, 8.004, 4.406], [-4.002, 4.002, 4.406], [0.0, 0.0, 4.406], [-12.006, 4.002, 4.406], [-10.007, 7.996, 5.724], [-10.001, 4.005, 5.75], [-5.97, 7.994, 5.638], [-5.994, 4.009, 5.736], [-2.032, 8.001, 5.741], [-2.02, 4.006, 5.739], [-5.923, 1.905, 7.188], [-5.933, 6.101, 7.221], [-10.0, 1.982, 7.294], [-2.118, 1.996, 7.311], [-9.988, 6.017, 7.319], [-2.11, 6.009, 7.325], [-0.06, 1.996, 8.806], [-0.05, 6.007, 8.828], [-7.94, 1.921, 8.77], [-7.945, 6.068, 8.828], [-4.055, 6.071, 9.049], [-4.062, 1.932, 9.038], [-3.285, 4.0, 9.748], [-6.419, 3.982, 9.403], [-11.904, 3.991, 10.146], [-7.666, 0.013, 10.121], [-11.954, 0.009, 10.134], [-9.681, 3.878, 11.285], [-9.851, 0.16, 11.395], [-1.919, 4.0, 11.649], [-1.964, 0.003, 11.573], [-6.008, -0.003, 11.845], [-3.916, 6.072, 12.434], [-3.924, 1.924, 12.435], [-5.794, 4.001, 11.843], [-7.808, 5.958, 12.651], [-11.977, 6.012, 12.69], [-11.994, 1.986, 12.721], [-7.786, 2.035, 12.694], [-10.007, 3.996, 13.705], [-9.946, 7.995, 13.775], [-3.379, 4.001, 14.577], [-1.832, 7.988, 13.828], [-5.729, 4.01, 14.007], [-4.087, -0.003, 14.697], [-7.753, 7.993, 14.779], [-7.948, 3.998, 14.886], [-12.132, 4.004, 14.773], [-11.891, 0.003, 15.21], [-9.914, 2.024, 15.965], [-9.917, 5.971, 15.956], [-5.925, 1.999, 15.999], [-5.926, 6.003, 16.002], [-1.897, 1.998, 15.975], [-1.895, 5.998, 15.971], [-3.902, 4.0, 16.924], [-3.8, 8.002, 17.049], [-11.741, 3.998, 17.134], [-10.276, 7.997, 18.018], [-8.156, 4.0, 17.226], [-8.033, -0.009, 17.107], [-1.892, 3.994, 18.171], [-1.551, -0.011, 17.993], [-5.958, 4.0, 18.182], [-5.914, -0.002, 18.096], [-3.914, 1.953, 19.232], [-3.909, 6.042, 19.23], [0.049, 2.013, 19.34], [0.052, 5.975, 19.336], [-7.88, 1.954, 19.311], [-7.881, 6.04, 19.317], [-9.906, 3.994, 20.157], [-9.93, 7.998, 20.361], [-5.661, 3.997, 20.526], [-5.872, 7.992, 20.397], [-2.162, 3.996, 20.495], [-1.961, -0.002, 20.338], [-7.903, 3.998, 21.482], [-7.915, 0.002, 21.522], [-11.927, 3.99, 21.546], [-11.956, -0.015, 21.53], [-9.92, 1.973, 22.543], [-9.912, 6.005, 22.539], [-5.978, 1.926, 22.617], [-5.984, 6.066, 22.626], [-1.89, 1.988, 22.595], [-1.891, 6.006, 22.578]]}}], "notes_on_the_results": {"notes": ["in cells 1 and 2 the two interfaces together are rich in the semiconductor's anions, as the search could choose among a face's endings and add atoms; a real contact with fewer to draw on could have another barrier", "at electron barriers under 0.15 eV the Fermi level is inside r²SCAN's own conduction band, whose electrons may hold the barrier up", "in all of its cells the two crystals have mixed, so the interface isn't abrupt: the barrier there is that of the mixed layer found, and not of the contact's own crystal and face, and the interface energy includes the heat of that reaction, as far as this thin cell and short search let it go", "the search could add or remove atoms at the chemical potentials given, as if from a reservoir, and the interface energy includes what that gained; had the two crystals been their only source, with pure elements left over or the alloy's proportions shifted, the same cells would give 0.66 J/m², or less if those elements reacted in turn", "along (001) this ordered alloy is a stack of pure planes, and the search tried only three of each face's four endings, so which parent compound's layer meets the contact, and a surplus of up to a plane, may come from that limit or from only a slight preference"]}, "run_times": ["structure search with the learned potential PET-MAD, 2 runs (171 to 173 atoms): 553 to 624 s each on 16 vCPUs (Intel Xeon).", "r²SCAN relaxation in our DFT code, 2 runs (171 to 173 atoms): 497 to 1,222 s each on 16 vCPUs (AMD EPYC, Intel Xeon).", "r²SCAN single point in our DFT code (173 atoms): 909 s on 16 vCPUs (AMD EPYC).", "r²SCAN single point in our DFT code (171 atoms): 153 s on 16 vCPUs (AMD EPYC)."]}